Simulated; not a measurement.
{"formula": "Co2Ni8Zn", "space_group": "C2/m", "property": "magnetic ground state among collinear orders", "method": {"name": "r²SCAN", "program": "dft", "known_error": "On metals of V to Ni other than oxides and halides in our tests, it told rightly whether a magnet has a net moment or is an antiferromagnet in 82 of 96, made strong magnets' net moments 14% too large on average, and gave moments to 13 of 22 that have no magnetic order. Its competing phases and elements may have used any of our builds. Put on one zero, their energies agreed within 0.13 meV per atom in nine of ten, but about one magnetic run in fifty ended in another state."}, "notes": ["The moments are spins alone, and a site's is that within a sphere whose radius is about 0.4 of its atom's shortest bond.", "A label such as Ni1 counts that element's sites, in the structure's order.", "Moments that are too large can reverse the polarisation's sign, as they do in iron.", "r²SCAN puts the magnetic metals Cr, Fe and Co too low in energy beside many of their compounds, so one that has been made can seem unstable, most of all where that element is among its competing phases.", "In our tests r²SCAN made most magnetic metals' net moments too large, a few by over half. A weak moment can be several times too large, and even a large one may not be real."], "caution": "Some of these results are doubtful; see the notes after them.", "values": {"magnetic_order": "ferromagnetic", "kind_of_order_is_decided_in_this_method": true, "net_moment_μB_per_formula_unit": 8.77, "magnetisation_T": 0.86, "site_moments_μB": {"Co": 2.03, "Ni1": 0.72, "Ni2": 0.72, "Ni3": 0.67, "Ni4": 0.65, "Zn": -0.04}, "spin_polarisation_at_fermi_level_percent": -63, "list_of_orders": [{"order": "parallel spins", "energy_meV_per_magnetic_atom": 0}, {"order": "spins opposed in none of the Co–Co pairs at 2.44 Å, none of the Ni2–Ni2 pairs at 2.46 Å and all of the Ni1–Ni1 pairs at 2.47 Å", "energy_meV_per_magnetic_atom": 24}, {"order": "spins opposed in none of the Co–Co pairs at 2.44 Å, all of the Ni2–Ni2 pairs at 2.46 Å and none of the Ni1–Ni1 pairs at 2.47 Å (0.2 to 0.7 μB on Ni)", "energy_meV_per_magnetic_atom": 40}, {"order": "spins opposed in all of the Co–Co pairs at 2.44 Å, all of the Ni2–Ni2 pairs at 2.46 Å and all of the Ni1–Ni1 pairs at 2.47 Å (0.3 μB on Ni)", "energy_meV_per_magnetic_atom": 108}]}, "structure": {"cell": {"a": 12.651, "b": 3.516, "c": 5.485, "beta": 104.46}, "sites": [["Co", "4i", 0.2708, 0, 0.3643], ["Ni", "4i", 0.0916, 0, 0.4584], ["Ni", "4i", 0.1836, 0, 0.909], ["Ni", "4i", 0.3619, 0, 0.8131], ["Ni", "4i", 0.452, 0, 0.2776], ["Zn", "2a", 0, 0, 0]], "relaxed_in": "r²SCAN", "starting_structure": "a calculated one from the Alexandria database"}, "ground_state": {"method": "r²SCAN", "program": "dft", "energy_above_hull_meV_per_atom": 19}, "notes_on_the_results": {"notes": ["By their coarse meshes of k-points, the list's energies can be several meV off.", "The polarisation is averaged over about 0.1 eV, and is negative since it favours the minority spin.", "This is the lowest state found from 35 collinear starts. The list's distances and energies, per Co or Ni atom, are from rougher runs with fewer k-points, on the structure relaxed from parallel spins. With the two compared states relaxed and with the full k-points, the best other state lies 23 meV per Co or Ni atom higher. The list leaves out further states, from +57 up."]}}